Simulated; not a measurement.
{"formula": "RbLaPuBr6", "space_group": "P-31c", "property": "relaxed structure and formation energy", "method": {"name": "r²SCAN+rVV10", "program": "dft", "known_error": "On compounds of Pa to Cm in our tests, with or without rVV10, it missed over 50 measured formation enthalpies by 0.07 to 0.08 eV per atom and 147 volumes by 2.2% on average."}, "notes": ["A learned potential took the relaxation's first steps, and DFT finished it. No distortion of lower symmetry was looked for, except any that an order of spins or orbitals brings, so the crystal may be unstable against one.", "The values with spin–orbit coupling rest on a further run, with no atom moved and the spins started along c. All the others leave it out. With Pa to Cm we haven't tested the coupling's effect on the formation energy against measurement, and it can differ much between functionals and between programs.", "The hull is built from a list of measured and predicted phases of these elements, in the same method. Most of those were relaxed by a learned potential and then loosely by DFT, which in a few left the potential's cell as it was.", "In our tests the cohesive energies of Th to Cm missed by up to 1 eV per atom.", "The density takes Pu's mass number as 244.", "Our list of phases has no other structure of this formula, so none was compared.", "A partly filled 5f shell has several states in r²SCAN, and a calculation can end in one that is up to 0.1 eV per atom above the lowest, with another gap and another ranking of the magnetic orders.", "The moments on plutonium are the spins alone, without the orbital moment, which opposes the spin and is usually as large or larger. The real moments on plutonium, and their order, may be quite different, or they may vanish. With five 5f electrons plutonium's real moment is about 1 μB at most, and with six it is zero, so a larger spin here doesn't mean a larger real moment.", "Plutonium has no stable isotope, so this crystal is radioactive.", "Its two gaps alone don't show whether spin–orbit coupling has inverted the bands.", "With spin–orbit coupling a gap in r²SCAN+rVV10 is usually too narrow, unless the bands are inverted, so it needn't be nearer the real one than the gap without.", "r²SCAN+rVV10 can choose the wrong magnetic order, or give one to a crystal that really has none."], "caution": "Some of these results are doubtful; see the notes after them.", "structure": {"cell": {"a": 7.729, "c": 13.88}, "sites": [["Rb", "2b", 0, 0, 0], ["La", "2c", "1/3", "2/3", 0.25], ["Pu", "2d", "2/3", "1/3", 0.25], ["Br", "12i", 0.0024, 0.3725, 0.1284]], "relaxed_in": "r²SCAN+rVV10", "before_relaxation": {"source": "a calculated one from the Alexandria database", "space_group": "P-31c", "cell": {"a": 7.714, "c": 15.124}, "sites": [["Rb", "2b", 0, 0, 0], ["La", "2c", "1/3", "2/3", 0.25], ["Pu", "2d", "2/3", "1/3", 0.25], ["Br", "12i", 0.0008, 0.3695, 0.1371]]}}, "values": {"formation_energy_eV_per_atom": -2.018, "energy_above_hull_meV_per_atom": 74, "cohesive_energy_eV_per_atom": 3.98, "band_gap_eV": 0.52, "gap_is_direct": true, "least_direct_gap_eV": 0.52, "density_g_per_cm3": 4.38, "volume_Å3_per_atom": 39.89, "magnetic_order": "ferromagnetic", "kind_of_order_is_decided_in_this_method": false, "net_moment_μB_per_formula_unit": 6.0, "formation_energy_with_spin_orbit_eV_per_atom": -1.98, "band_gap_with_spin_orbit_eV": 0.3, "dimensions_of_bonding": 3, "is_polar": false, "nearest_neighbours_Å": {"La–Br": 2.96, "Pu–Br": 2.98, "Rb–Br": 3.38}, "neighbours": {"Rb": "6 Br at 3.38 Å [RbBr₆ octahedron, angles 85 to 95°]", "La": "6 Br at 2.96 Å [LaBr₆ octahedron, angles 83 to 96°]", "Pu": "6 Br at 2.98 Å [PuBr₆ octahedron, angles 82 to 96°]", "Br": "1 La at 2.96 Å, 1 Pu at 2.98 Å and 1 Rb at 3.38 Å"}, "lowest_mixture_of_other_formulas": [{"formula": "Rb2LaBr5", "space_group": "Pnma", "share_of_atoms": 0.444, "formation_energy_eV_per_atom": -2.195, "structure_is_from": "the Materials Project"}, {"formula": "Pu3Br7", "space_group": "P6_3mc", "share_of_atoms": 0.318, "formation_energy_eV_per_atom": -1.907, "structure_is_from": "Alexandria"}, {"formula": "LaBr3", "space_group": "P6_3/m", "share_of_atoms": 0.222, "formation_energy_eV_per_atom": -2.301, "structure_is_from": "the Materials Project"}, {"formula": "Pu", "share_of_atoms": 0.016}], "energy_above_that_mixture_meV_per_atom": 74}, "notes_on_the_results": {"notes": ["Through its 6 Br, La shares edges with 3 Pu. Through its 6 Br, Pu shares edges with 3 La. That count leaves out Rb.", "The formation energy is relative to bcc Rb, double hcp La, distorted δ-Pu (not its usual form, antiferromagnetic in r²SCAN+rVV10, unlike the real metal) and solid Br₂.", "The magnetic order is undecided, since the lowest states are too close to rank with confidence. The spins lie 7.7 Å or more apart and hardly couple, so they would be paramagnetic at all but the lowest temperatures.", "The band gap is direct, at M. Both edges of the gap belong to the majority spin. r²SCAN puts the filled 5f levels of plutonium too high and the empty ones too low, so the real gap may be much wider than r²SCAN's, as it was by 1.5 to 2 eV in our tests of three dioxides."]}, "run_times": {"relaxation_and_ground_state": ["The learned potential PET-OMat, first guess at the structure, which DFT may not use (18 atoms): 9 s on 4 vCPUs (AMD EPYC).", "r²SCAN+rVV10 single point (18 atoms, 18 k-points, spin-polarised): 2.7 min on 4 vCPUs (Intel Xeon).", "r²SCAN+rVV10 single point, 14 runs (spin-polarised): from 29 s (18 atoms, 48 k-points, light settings) to 3.4 min (36 atoms, 32 k-points, light settings) on 16 vCPUs (Intel Xeon), summing to 23 min.", "r²SCAN+rVV10 relaxation, 6 runs (spin-polarised): from 71 s (18 atoms, 75 k-points, 2 steps) to 9.6 min (36 atoms, 16 k-points, 12 steps) on 16 vCPUs (Intel Xeon), summing to 28 min.", "r²SCAN+rVV10 single point with band energies, 3 runs (18 atoms, spin-polarised): from 33 s (32 k-points, bands at 14 k-points) to 2.5 min (75 k-points, bands at 34 k-points) on 16 vCPUs, summing to 5.0 min.", "r²SCAN+rVV10+SOC single point with band energies, 2 runs (18 atoms, 32 k-points): 7.4 min (bands at 14 k-points) and 17 min (with a search for the band edges over many further k-points) on 16 vCPUs (Intel Xeon).", "Together these used 22 vCPU-hours."]}}